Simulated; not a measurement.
{"formula": "C2H6MnO6P2", "space_group": "P-1", "property": "electronic permittivity and Born charges", "method": {"name": "HSE06 perturbation theory, with the ions held, on the structure from r²SCAN+rVV10, in its magnetic order", "program": "dft", "known_error": "In our tests of HSE06 on 15 magnetic insulators, beside four in which it gave no value or didn't finish, the electronic permittivity was typically 6% from the measured one, and no crystal's mean error was much over 10%, except in two compounds of Eu, whose values were 20 and 51% too high, but no tested crystal was molecular or hydrogen-bonded."}, "notes": ["The indices and the reflectance, at normal incidence, hold well below the gap and above the vibrations, and the polarisability is by Clausius and Mossotti's relation. A single permittivity is a mean over directions, and the single index and the reflectance follow from the mean electronic permittivity. The principal indices are listed lowest first, and the birefringence is their spread.", "Tensors have x along a and y in the plane of a and b, and a Born tensor is that of the atom at its site's listed position, with a row for each direction of the field. An element's sites are numbered in the structure's order.", "The structure's stability wasn't tested in HSE06.", "The remaining notes are on the crystal's structure and ground state.", "Without a U, the gap in r²SCAN+rVV10 of a compound with moments on an open d shell can be several times too narrow.", "r²SCAN+rVV10 can choose the wrong magnetic order, or give one to a crystal that really has none."], "caution": "The crystal's structure or ground state is in some doubt; see the notes after the results.", "values": {"electronic_permittivity": 2.67, "refractive_index": 1.63, "principal_refractive_indices": [1.601, 1.641, 1.66], "birefringence": 0.059, "reflectance_below_the_gap": 0.058, "electronic_polarisability_Å3_per_formula_unit": 13.7, "electronic_permittivity_tensor": [[2.67, -0.09, -0.02], [-0.09, 2.66, -0.03], [-0.02, -0.03, 2.69]], "born_charges_e": [{"site": "Mn", "mean": 2.56, "tensor": [[2.61, -0.03, 0.04], [0.05, 2.55, -0.02], [0.11, 0.04, 2.52]]}, {"site": "H1", "mean": 0.8, "tensor": [[1.24, -0.46, 0.36], [-0.81, 0.71, -0.34], [0.25, -0.13, 0.44]]}, {"site": "H2", "mean": 0.06, "tensor": [[0.08, 0.02, 0], [-0.05, -0.01, 0.06], [0.01, -0.03, 0.13]]}, {"site": "H3", "mean": 0.06, "tensor": [[0.02, 0, -0.05], [-0.01, 0.12, -0.03], [0.03, 0, 0.06]]}, {"site": "H4", "mean": 0.05, "tensor": [[-0.02, 0.06, -0.04], [0.03, 0.11, 0.08], [0.05, 0.05, 0.07]]}, {"site": "H5", "mean": 0.8, "tensor": [[0.59, -0.45, -0.02], [-0.5, 1.44, 0.07], [-0.02, 0.07, 0.39]]}, {"site": "H6", "mean": 0.04, "tensor": [[0.14, -0.02, 0.05], [-0.01, -0.07, -0.1], [0.06, 0.01, 0.04]]}, {"site": "C1", "mean": -0.36, "tensor": [[-0.23, -0.04, 0.12], [0.04, -0.28, 0.12], [0, 0.16, -0.58]]}, {"site": "C2", "mean": -0.34, "tensor": [[-0.22, 0.02, 0.01], [0.06, -0.23, 0.05], [-0.2, -0.06, -0.57]]}, {"site": "P1", "mean": 3.11, "tensor": [[3.32, -0.18, -0.1], [-0.01, 2.93, 0.17], [0.08, 0.06, 3.08]]}, {"site": "P2", "mean": 3.17, "tensor": [[2.98, -0.19, -0.13], [-0.33, 3.63, -0.05], [0.09, -0.1, 2.9]]}, {"site": "O1", "mean": -1.74, "tensor": [[-1.85, -0.03, -0.55], [-0.09, -1.51, -0.27], [-0.7, -0.27, -1.86]]}, {"site": "O2", "mean": -1.45, "tensor": [[-1.33, 0.43, -0.17], [0.49, -2.04, 0.11], [-0.14, 0.07, -0.98]]}, {"site": "O3", "mean": -1.6, "tensor": [[-1.54, -0.27, 0.41], [-0.33, -2.06, 0.33], [0.44, 0.33, -1.2]]}, {"site": "O4", "mean": -1.74, "tensor": [[-1.46, 0.42, -0.05], [0.66, -2.34, -0.5], [-0.05, -0.58, -1.43]]}, {"site": "O5", "mean": -1.63, "tensor": [[-1.98, 0.51, -0.52], [0.5, -1.41, 0.28], [-0.61, 0.31, -1.49]]}, {"site": "O6", "mean": -1.79, "tensor": [[-2.34, 0.22, 0.64], [0.31, -1.52, 0.02], [0.61, 0.07, -1.51]]}]}, "structure": {"cell": {"a": 5.456, "b": 7.652, "c": 8.038, "alpha": 83.28, "beta": 75.62, "gamma": 80.56}, "sites": [["Mn", "2i", 0.2024, 0.2969, 0.4927], ["H", "2i", 0.0278, 0.8511, 0.7262], ["H", "2i", 0.1822, 0.3319, 0.9415], ["H", "2i", 0.2572, 0.4998, 0.0473], ["H", "2i", 0.2164, 0.9824, 0.0215], ["H", "2i", 0.2905, 0.6396, 0.3231], ["H", "2i", 0.4647, 0.8053, -0.0035], ["C", "2i", 0.1426, 0.4737, 0.9612], ["C", "2i", 0.4061, 0.9367, 0.0457], ["P", "2i", 0.2437, 0.588, 0.7525], ["P", "2i", 0.3664, 0.9111, 0.2758], ["O", "2i", 0.0916, 0.537, 0.6347], ["O", "2i", 0.1756, 0.7924, 0.7757], ["O", "2i", 0.1836, 0.7603, 0.333], ["O", "2i", 0.2145, 0.0809, 0.3486], ["O", "2i", 0.3854, 0.1563, 0.6745], ["O", "2i", 0.4667, 0.4503, 0.3085]], "relaxed_in": "r²SCAN+rVV10", "starting_structure": "a measured one from the Crystallography Open Database"}, "ground_state": {"method": "r²SCAN+rVV10", "program": "dft", "energy_above_hull_meV_per_atom": 34, "magnetic_order": "ferromagnetic", "kind_of_order_is_decided_in_this_method": false}, "notes_on_the_results": {"notes": ["The remaining notes are on the crystal's structure and ground state.", "The magnetic order is undecided, since the lowest states are too close to rank with confidence.", "The gap depends on the order: in r²SCAN+rVV10 and on the same k-points, another state, with opposed spins and no net moment, has a gap that is 0.14 eV wider."]}, "run_times": {"this_property": ["HSE06 single point (34 atoms, 12 k-points, spin-polarised): 43 s on 16 vCPUs (Intel Xeon).", "HSE06 DFPT permittivity and Born charges with their ground state (34 atoms, 12 k-points, further k-points of its own for the field's response, spin-polarised): 5.5 min on 32 vCPUs (Intel Xeon).", "Together these used 3.1 vCPU-hours."]}}